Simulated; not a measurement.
{"formula": "GaAl2P3", "space_group": "Cc", "property": "point defect", "of": {"defect": "P on Al's site", "site": ["Al", "4a", 0.4996, 0.0834, 0.5]}, "method": {"name": "r²SCAN supercell at one k-point, searched from several starting structures in PBEsol, corrected for its size, and set against HSE06's band edges", "program": "VASP 6.6.1, with our DFT code for the band edges and the permittivity, and pydefect 0.10.1 for the correction", "known_error": "This sort of defect wasn't checked systematically, but donors' levels deeper than 0.1 eV were 0.4 eV from measured ones on average, and anion vacancies' 0.6 eV; formation energies were 0.5 eV off for Schottky and Frenkel pairs, nearly all in halides, and a like calculation of neutral oxygen vacancies was 0.8 eV off."}, "notes": ["The remaining notes are on the crystal's structure and ground state.", "The gap in r²SCAN is typically 20 to 30% too narrow, by our tests."], "caution": "Some of these results are doubtful; see the notes after them.", "values": {"host_band_gap_eV": 2.29, "stable_charges": [2, 1, 0, -1], "transition_levels": [{"charges": "+2/+1", "above_valence_band_eV": 1.26, "below_conduction_band_eV": 1.03}, {"charges": "+1/0", "above_valence_band_eV": 1.51, "below_conduction_band_eV": 0.78}, {"charges": "0/-1", "above_valence_band_eV": 2.19, "below_conduction_band_eV": 0.1}], "formation_energy_with_fermi_level_at_valence_band_top_eV": {"+2": -0.64, "+1": 0.63, "0": 2.14, "-1": 4.33, "-2": 6.96}, "formation_energy_with_fermi_level_in_mid_gap_eV": 1.65, "growth_for_these_energies": {"favours_the_defect": "most", "chemical_potentials_from_elements_at_0_K_eV": {"P": 0.0, "Al": -1.49}, "in_equilibrium_with": ["elemental P", "solid AlP from the Materials Project"]}, "opposite_growth": {"chemical_potentials_from_elements_at_0_K_eV": {"P": -1.05, "Al": -0.44}, "in_equilibrium_with": ["elemental Ga", "solid AlP from the Materials Project", "solid GaP from the Materials Project"], "adds_to_formation_energy_eV": 2.1}, "unpaired_electrons": {"+2": 0, "+1": 1, "0": 0, "-1": 1}, "capture_of_a_carrier": {"charge_before": 1, "captures": "hole", "zero_phonon_line_eV": 1.26, "relaxation_energy_eV": 0.3, "mean_phonon_energy_meV": 35, "huang_rhys_factor": 8.4, "classical_barrier_to_nonradiative_capture_eV": 0.79, "emission_peak_if_radiative_eV": 0.97, "emission_width_at_300_K_eV": 0.31}}, "structure": {"cell": {"a": 6.702, "b": 11.606, "c": 6.701, "beta": 109.48}, "sites": [["Ga", "4a", 0, 0.083, 0], ["Al", "4a", 0.0002, 0.2499, 0.5001], ["Al", "4a", 0.4996, 0.0834, 0.5], ["P", "4a", 0.3749, 0.4168, 0.1252], ["P", "4a", 0.3752, 0.2503, 0.6251], ["P", "4a", 0.3749, 0.0834, 0.125]], "relaxed_in": "r²SCAN", "starting_structure": "a calculated one from the Alexandria database"}, "ground_state": {"method": "r²SCAN", "program": "our DFT code", "energy_above_hull_meV_per_atom": 3, "magnetic_order": "none"}, "notes_on_the_results": {"notes": ["Charges from +2 to −2 were calculated, in a supercell of 48 atoms whose images lie 10.2 Å apart. There, at one mean-value k-point, away from Γ, VASP relaxed 22 defect structures with PBEsol, and then, with r²SCAN, the best at each charge that the defect held. A relaxation stops, often at its first step in the second functional, once it is predicted to gain under 4 meV more in the first or 8 meV in the second, and that gain is counted. One that runs out of steps may have up to 50 meV left. The size correction (after Kumagai and Oba) uses a static permittivity of 10.1. Of two sites it is on the one that is lowest at a charge of +2, by 0.01 eV in PBEsol. Its other charges were started only there, and on another site its levels may differ.", "Aligned by the mean electrostatic potential, HSE06's valence-band top lies 0.30 eV below r²SCAN's, and its conduction-band bottom 0.07 eV above r²SCAN's, whose gap is 1.93 eV with the supercell's settings. Unless it is said below, a deep level stays put while those edges move, so its depth changes by that edge's shift.", "At a charge of +2, it has 4 P at 2.25 Å, where Al had 4 P at 2.37 Å. At a charge of +1, with one unpaired electron and 63% of the atoms' spin on three P, it has 4 P at 2.31 to 2.41 Å, where Al had 4 P at 2.37 Å. At a charge of 0, it has 3 P at 2.23 Å, where Al had 4 P at 2.37 Å (of which 1 P is now 3.45 Å away), and lies 1.2 Å off the site. At a charge of −1, with one unpaired electron and 54% of the atoms' spin on two P, it has 3 P at 2.29 to 2.33 Å, where Al had 4 P at 2.37 Å (of which 1 P is now 3.26 Å away), and lies 1.0 Å off the site.", "At a charge of −2 it or the atoms near it can rearrange, but the best such structure that was found misses being stable by 0.34 eV where it comes nearest: it has 3 P at 2.32 to 2.45 Å, where Al had 4 P at 2.37 Å (of which 1 P is now 3.17 Å away), and lies 0.9 Å off the site.", "These energies put the crystal 3 meV per atom above its competing phases of other formulas, which is within the functional's error, so it is taken as level with them, which narrows the chemical potentials' range or fixes them.", "At a charge of +1 the defect can capture a hole from the valence-band top, which frees 1.26 eV. The atoms then move, by 1.5 amu^½ Å in mass-weighted distance, and give 0.30 eV to phonons, so the emission peaks at 0.97 eV. Of that relaxation, 0.05 eV is the correction for the cell's size, mostly for the ions' polarisation beyond it. The motion and its forces are only those within the cell. By the forces that set off that motion, the phonons' mean energy is 35 meV, and so the Huang–Rhys factor is 8.4. That makes the band 0.24 eV wide at half its height in the cold, and 0.31 eV at 300 K. The two states' parabolas cross 0.79 eV up, which is the classical barrier to capture without light. Any error in HSE06's gap passes into these energies. Stiff modes rule the phonons' mean energy, so the Huang–Rhys factor is a lower bound. In our tests in GaN, this method's emission peaks were 0.15 to 0.9 eV too low.", "With the Fermi level less than 0.32 eV above the valence-band top its energy is below zero, so it would form until it had pushed the Fermi level back.", "The level (0/−1) lies so near the conduction-band bottom that the charge −1 may not be stable. Only the nearest neighbours are listed, so longer bonds may be left out."]}, "run_times": {"this_property": ["Our DFT code, r²SCAN single point (12 atoms, 36 k-points): 8 s on 4 vCPUs (AMD EPYC).", "Our DFT code, HSE06 single point with band energies (12 atoms, 36 k-points, bands at 2 k-points): 63 s on 16 vCPUs (AMD EPYC).", "Our DFT code, r²SCAN single point with band energies (12 atoms, 84 k-points, bands at 4 k-points): 11 s on 4 vCPUs (AMD EPYC).", "Our DFT code, r²SCAN DFPT Γ-point phonons, permittivity and Born charges with their ground state (12 atoms, 4×4×4 k-mesh, 6×6×6 k-mesh for the density and further k-points of its own for the field's response): 83 s on 16 vCPUs (AMD EPYC).", "pydefect, finite-size charge corrections, 24 runs: 1 to 3 s each on 4 vCPUs, summing to 51 s.", "Its runs, timed or not, include those on the perfect crystal, and any on an element, but not those behind its hull of competing phases."]}}